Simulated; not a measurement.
{"formula": "ZnZrNb2O8", "space_group": "P2", "property": "point defect", "of": {"defect": "interstitial H"}, "method": {"name": "HSE06 supercell at one k-point, with the atoms held where r²SCAN left them after a search in PBEsol, and corrected for its size", "program": "VASP 6.6.1, with our DFT code for the band gap and the permittivities, and pydefect 0.10.1 for the correction"}, "notes": ["Charges from +1 to −1 were calculated, in a supercell of 96 atoms whose images lie 11.2 Å apart. There, at one mean-value k-point, away from Γ, VASP relaxed eleven defect structures with PBEsol, and then, with r²SCAN, the best at each charge that the defect held. A relaxation stops, often at its first step in the second functional, once it is predicted to gain under 4 meV more in the first or 8 meV in the second, and that gain is counted. One that runs out of steps may have up to 50 meV left. The size correction (after Kumagai and Oba) uses a static permittivity of 22 to 45 by axis.", "Only its likeliest places were calculated, so a lower one may have been missed. Only the nearest neighbours are listed, so longer bonds may be left out.", "The remaining notes are on the crystal's structure and ground state.", "In a wide-gap oxide of Ti, V, Nb, Ta, Mo or W, the gap in r²SCAN is typically 0 to 15% below the measured edge of absorption, by our tests."], "caution": "Some of these results are doubtful; see the notes after them.", "structure": {"cell": {"a": 4.822, "b": 5.733, "c": 5.06, "beta": 91.12}, "sites": [["Zn", "1a", 0, 0, 0], ["Zr", "1b", 0, 0.3766, 0.5], ["Nb", "1c", 0.5, 0.5244, 0], ["Nb", "1d", 0.5, 0.8899, 0.5], ["O", "2e", 0.233, 0.0843, 0.3406], ["O", "2e", 0.2424, 0.3191, 0.838], ["O", "2e", 0.2771, 0.5901, 0.3168], ["O", "2e", 0.285, 0.8039, 0.8114]], "relaxed_in": "r²SCAN", "starting_structure": "a calculated one from the Materials Project"}, "values": {"host_band_gap_eV": 4.86, "stable_charges": [1, 0, -1], "transition_levels": [{"charges": "+1/0", "above_valence_band_eV": 4.26, "below_conduction_band_eV": 0.6}, {"charges": "0/-1", "above_valence_band_eV": 4.52, "below_conduction_band_eV": 0.33}]}, "ground_state": {"method": "r²SCAN", "program": "our DFT code", "energy_above_hull_meV_per_atom": 17, "magnetic_order": "none"}, "notes_on_the_results": {"notes": ["VASP then ran HSE06 on three of the defect's structures and on the perfect cell, with the atoms held. Those are the states that were stable in r²SCAN or might become so, and the hybrid hasn't tested any other charge. The valence-band top is the perfect cell's highest level, moved by r²SCAN's step from its k-point to the true top, and the gap of 4.9 eV is HSE06's by our DFT code.", "As the Fermi level rises through the gap, the defect's charge goes from +1 to 0, then −1. (+1/0) lies 4.26 eV above the valence-band top and 0.60 eV below the conduction-band bottom. (0/−1) lies 4.52 eV above the valence-band top and 0.33 eV below the conduction-band bottom.", "Counting from the valence-band top, the study from r²SCAN's energies, in the same gap, has (+1/0) at 4.19 eV; (0/−1) at 4.36 eV. That study's energy at a charge of 0 isn't plain r²SCAN's, whose self-interaction tends to spread a carrier. The trapped electron's energy is taken from its orbital, as calculated in the same structure without that carrier.", "At a charge of +1, it has 1 O at 1.00 Å. At a charge of 0, with one unpaired electron and 82% of the atoms' spin on two Nb, it has 1 O at 0.98 Å. At a charge of −1, it has 1 Nb at 1.83 Å, 1 Zr at 1.95 Å and 2 O at 2.07 to 2.12 Å, and one O atom has moved 0.9 Å away from it.", "With self-interaction taken out, the study in r²SCAN traps an electron 0.67 eV from the conduction-band bottom, at a charge of 0. Methods can differ by half an eV or more on such a carrier, even on one structure.", "In the study in r²SCAN, the last electron at a charge of −1 is bound hardly more deeply, if at all, than one that traps itself in the perfect crystal, which gains 0.51 eV with its self-interaction avoided. So it may belong or pass to the host, and that charge may not be stable. In such a compound of Nb, HSE06's gap may be too wide as well as too narrow, and the levels' depths err with it."], "on_the_method": {"known_error": "This sort of defect wasn't checked systematically, but donors' levels deeper than 0.1 eV were 0.3 eV from measured ones on average, and anion vacancies' 0.5 eV."}}, "run_times": {"this_property": ["Our DFT code, r²SCAN single point (12 atoms, 72 k-points): 16 s on 4 vCPUs (Intel Xeon Platinum 8259CL).", "Our DFT code, HSE06 single point with band energies (12 atoms, 40 k-points, bands at 6 k-points): 50 s on 16 vCPUs (AMD EPYC).", "Our DFT code, r²SCAN single point with band energies (12 atoms, 144 k-points, bands at 4 k-points): 14 s on 4 vCPUs (AMD EPYC).", "Our DFT code, r²SCAN DFPT Γ-point phonons, permittivity and Born charges with their ground state (12 atoms, 72 k-points, further k-points of its own for the field's response): 29 s on 16 vCPUs (AMD EPYC).", "pydefect, finite-size charge corrections, 20 runs: 2 to 4 s each on 4 vCPUs (AMD EPYC), summing to 50 s.", "Its runs, timed or not, include those on the perfect crystal, and the semilocal search for the defect's structures."]}}